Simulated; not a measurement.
{"formula": "Ca2Pd3Au", "space_group": "R-3m", "property": "plasma frequency and Fermi velocity", "method": {"name": "r²SCAN", "program": "The DFT code and BoltzTraP2 26.3.1", "known_error": "In our tests on 28 metals, its plasma frequencies missed the measured ones by 13% in the median and were mostly too high, most of all in the magnets Fe and FeSn, at 1.7 and 2.6 times the measured."}, "notes": ["BoltzTraP2 interpolated the bands from 489 irreducible k-points. The sums over the Fermi surface are at 300 K, without spin–orbit coupling. The plasma frequency is Drude's, unscreened. All electrons are taken to have one mean free path λ, which isn't calculated. Correlations that make electrons heavier are left out."], "values": {"plasma_frequency_eV": 4.26, "rms_fermi_velocity_1e5_m_per_s": 5.94, "resistivity_times_mean_free_path_1e-16_ohm_m2": 17.2, "lowest_plasma_frequency_eV": 3.9, "highest_plasma_frequency_eV": 4.89, "resistivity_times_mean_free_path_along_best_axis_1e-16_ohm_m2": 13.7, "resistivity_times_mean_free_path_along_worst_axis_1e-16_ohm_m2": 19.7}, "structure": {"cell": {"a": 5.49, "c": 13.346}, "sites": [["Ca", "6c", 0, 0, 0.3757], ["Pd", "9d", 0.5, 0, 0.5], ["Au", "3a", 0, 0, 0]], "relaxed_in": "r²SCAN", "starting_structure": "a calculated one, made by putting other elements into a structure from the Materials Project or the Crystallography Open Database and relaxing it with the learned potential PET-OMat"}, "ground_state": {"method": "r²SCAN", "program": "dft", "energy_above_hull_meV_per_atom": 0, "magnetic_order": "none"}, "notes_on_the_results": {"notes": ["The plasma frequency is 3.90 eV in the ab plane and 4.89 along c, with a root mean square of 4.26. On their own k-mesh, these sums have 0.38 states per eV and atom at the Fermi level.", "The resistivity times λ is 19.7 × 10⁻¹⁶ Ω m² in the ab plane and 13.7 along c, with a harmonic mean of 17.2."]}, "run_times": {"this_property": ["r²SCAN single point with band energies, 2 runs (6 atoms, 7×7×7 k-mesh): 14 s (bands at 85 k-points) and 15 s (bands at 189 k-points) on 4 vCPUs (AMD EPYC).", "r²SCAN single point with band energies, 3 runs (6 atoms, 7×7×7 k-mesh): from 10 s to 10 s (both of those: bands at 320 k-points) on 16 vCPUs (AMD EPYC), summing to 30 s.", "BoltzTraP2, band interpolation and Boltzmann transport, 3 runs (6 atoms, 6 bands): from 8 s (85 irreducible k-points) to 12 s (489 irreducible k-points) on 4 vCPUs (Intel Xeon), summing to 29 s.", "Together these used 12 vCPU-minutes."]}}